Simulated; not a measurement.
{"formula": "HfIr4Sn6", "space_group": "I-42m", "property": "relaxed structure and formation energy", "method": {"name": "r²SCAN", "program": "our DFT code", "known_error": "On alloys and other crystals with few anions or none in our tests, it missed measured formation enthalpies by 0.05 eV per atom and volumes by 1.5% on average. Its competing phases and elements may have used any of our builds. Put on one zero, their energies agreed within 0.13 meV per atom in nine of ten, but about one magnetic run in fifty ended in another state."}, "notes": ["The values with spin–orbit coupling rest on a further run, with no atom moved. All the others leave it out. In our tests on six compounds, our DFT code and VASP differed by 0.01 eV per atom on average in the coupling's effect on the formation energy.", "The hull is built from a list of measured and predicted phases of these elements, in the same method. Most of those were relaxed by a learned potential and then loosely by DFT, which in a few left the potential's cell as it was.", "In our tests the cohesive energies of 22 transition metals missed by 0.4 eV per atom on average, and a compound carries its elements' errors in proportion.", "The states at the Fermi level are averaged over about 0.1 eV.", "A label such as Sn1 counts that element's sites, in the structure's order.", "The formation energy is relative to hcp Hf, fcc Ir and grey Sn.", "Our list of phases has no other structure of this formula, so none was compared.", "r²SCAN puts grey tin, the reference for Sn, about 0.1 eV per atom too far below white tin, the metal (against the real difference in Mehl et al., arXiv:2010.07168). So a metal's formation energy can be about 0.1 eV too high for each Sn atom, as our fit to measured intermetallics also finds, with a wide scatter. That changes its energy above the hull only where elemental Sn is a competing phase."], "values": {"formation_energy_eV_per_atom": -0.273, "energy_above_hull_meV_per_atom": 191, "cohesive_energy_eV_per_atom": 5.22, "band_gap_eV": 0.0, "states_at_fermi_level_per_eV_per_atom": 0.33, "unenhanced_sommerfeld_coefficient_mJ_per_K2_per_mol_of_atoms": 0.78, "density_g_per_cm3": 11.91, "volume_Å3_per_atom": 21.04, "magnetic_order": "none", "formation_energy_with_spin_orbit_eV_per_atom": -0.254, "band_gap_with_spin_orbit_eV": 0.0, "states_at_fermi_level_with_spin_orbit_per_eV_per_atom": 0.33, "dimensions_of_bonding": 3, "is_polar": false, "nearest_neighbours_Å": {"Ir–Sn": 2.59, "Hf–Ir": 3.04}, "neighbours": {"Hf": "4 Ir at 3.04 Å and 8 Sn (4 at 3.16 and 4 at 3.46 Å)", "Ir": "6 Sn (3 at 2.59, 1 at 2.75 and 2 at 2.78 Å), 1 Hf at 3.04 Å and 2 Ir at 3.05 Å", "Sn1": "4 Ir at 2.59 Å, 4 Sn at 3.32 Å and 2 Hf at 3.46 Å", "Sn2": "4 Ir (1 at 2.59, 1 at 2.75 and 2 at 2.78 Å), 3 Sn (1 at 2.95 and 2 at 3.32 Å) and 1 Hf at 3.16 Å"}, "lowest_mixture_of_other_formulas": [{"formula": "IrSn2", "space_group": "Fm-3m", "share_of_atoms": 0.69, "formation_energy_eV_per_atom": -0.298, "structure_is_from": "the Materials Project"}, {"formula": "Hf3Ir4Sn3", "space_group": "P3m1", "share_of_atoms": 0.267, "formation_energy_eV_per_atom": -0.835, "structure_is_from": "our own calculations"}, {"formula": "Hf2Ir5Sn", "space_group": "Pbam", "share_of_atoms": 0.043, "formation_energy_eV_per_atom": -0.828, "structure_is_by_analogy": true}], "energy_above_that_mixture_meV_per_atom": 191}, "structure": {"cell": {"a": 6.924, "c": 9.655}, "sites": [["Hf", "2a", 0, 0, 0], ["Ir", "8i", 0.197, 0.197, 0.4294], ["Sn", "4c", 0, 0.5, 0], ["Sn", "8i", 0.1508, 0.1508, 0.7102]], "relaxed_in": "r²SCAN", "before_relaxation": {"source": "a guess, made by putting other elements into a known structure and scaling its cell", "space_group": "I-42m", "cell": {"a": 6.964, "c": 9.738}, "sites": [["Hf", "2a", 0, 0, 0], ["Ir", "8i", 0.1792, 0.1792, 0.4248], ["Sn", "4c", 0, 0.5, 0], ["Sn", "8i", 0.174, 0.174, 0.7023]]}}, "notes_on_the_results": {"notes": ["DFT reaches this structure both by itself and after a learned potential has taken the relaxation's first steps. No distortion of lower symmetry was looked for, except any that an order of spins or orbitals brings, so the crystal may be unstable against one.", "No lower state came from starting with parallel or opposed spins."]}, "run_times": {"relaxation_and_ground_state": ["The learned potential PET-MAD, first guess at the structure, which DFT may not use (11 atoms): 13 s on 4 vCPUs (Intel Xeon).", "Our DFT code, r²SCAN single point, 8 runs (11 atoms): from 9 s (144 k-points, light settings) to 26 s (7×7×7 k-mesh) on 4 vCPUs (AMD EPYC), summing to 2.5 min.", "Our DFT code, r²SCAN single point, 2 runs (22 atoms, 72 k-points, spin-polarised, light settings): 18 to 27 s each on 16 vCPUs (AMD EPYC).", "Our DFT code, r²SCAN relaxation (11 atoms, 192 k-points, 6 steps): 15 s on 16 vCPUs (AMD EPYC).", "Our DFT code, r²SCAN relaxation (11 atoms, 75 k-points, 6 steps): 20 s on 4 vCPUs (AMD EPYC).", "Our DFT code, r²SCAN single point with band energies (11 atoms, 192 k-points, bands at 106 k-points): 14 s on 16 vCPUs (AMD EPYC).", "Our DFT code, r²SCAN single point with density of states (11 atoms, 75 k-points, 600-point k-mesh for the density of states): 40 s on 4 vCPUs (Intel Xeon).", "Our DFT code, r²SCAN+SOC single point with density of states (11 atoms, 75 k-points, 600-point k-mesh for the density of states): 30 s on 16 vCPUs (AMD EPYC).", "Together these used 42 vCPU-minutes."]}}